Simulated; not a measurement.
{"formula": "LaTa2Co9", "space_group": "R-3m", "property": "altermagnetism and spin splitting", "method": {"name": "r²SCAN", "program": "dft", "known_error": "Its classing of a given order agreed with a second analysis for all 137 antiferromagnets in our tests, so it is as sure as the calculated order and structure."}, "notes": ["The values leave out spin–orbit coupling.", "The remaining notes are on the crystal's structure and ground state.", "r²SCAN puts the magnetic metals Cr, Fe and Co too low in energy beside many of their compounds, so one that has been made can seem unstable, most of all where that element is among its competing phases.", "r²SCAN can give a metal moments that are too large, or that the real one lacks, and can choose the wrong order."], "caution": "The crystal's structure or ground state is in some doubt; see the notes after the results.", "values": {"is_altermagnet": false, "largest_spin_moment_within_a_sphere_μB": 1.7}, "structure": {"cell": {"a": 4.84, "c": 23.833}, "sites": [["La", "3a", 0, 0, 0], ["Ta", "6c", 0, 0, 0.1456], ["Co", "3b", 0, 0, 0.5], ["Co", "6c", 0, 0, 0.331], ["Co", "18h", 0.1654, 0.8346, 0.2463]], "relaxed_in": "r²SCAN", "starting_structure": "a guess, made by putting other elements into a known structure and scaling its cell"}, "ground_state": {"method": "r²SCAN", "program": "dft", "energy_above_hull_meV_per_atom": 105, "magnetic_order": "antiferromagnetic", "kind_of_order_is_decided_in_this_method": false}, "notes_on_the_results": {"notes": ["In the calculated order, spins are opposed in half of the Co1–Co3 pairs at 2.36 Å and in none of the Co3–Co3 pairs at 2.40 Å. An element's sites are numbered as they come in the structure. The real crystal's pattern can be another.", "It isn't an altermagnet, since a translation takes one spin's atoms to the other's, which makes the two spins' bands the same at every k-point. None of the orders that were searched is one.", "The remaining notes are on the crystal's structure and ground state.", "The magnetic order is undecided, since the lowest states are too close to rank with confidence.", "In its magnetic order, a distortion shifts atoms by up to 0.04 Å, which is averaged out in the structure that is given."]}}